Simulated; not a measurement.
{"formula": "AgGaO2", "space_group": "Pna2_1", "property": "band gap under pressure", "method": {"name": "r²SCAN, from cells of slightly less and more volume with the shape and atoms relaxed, at 0 K", "program": "dft", "known_error": "In our tests of r²SCAN on nine mostly stiff crystals without moments, the gap's dE/d ln V was on average 1.0 eV from the measured one and its dE/dP 7 meV per GPa, though a soft crystal's error per GPa can be many times that."}, "notes": ["The remaining notes are on the crystal's structure and ground state.", "A real form can lie above another if it is made at high pressure or temperature. DFT can also misrank two forms, as r²SCAN puts rutile above anatase, and hcp Co above bcc.", "r²SCAN puts Cu's and Ag's filled d levels too high, so such a compound's gap is typically 0.8 to 1.5 eV too narrow, and can close."], "caution": "Some of these results are doubtful; see the notes after them.", "values": {"gap_slope_with_pressure_meV_per_GPa": 1.0, "gap_slope_with_log_volume_eV": -0.11, "least_direct_gap_slope_with_log_volume_eV": null, "hydrostatic_bulk_modulus_GPa": 110}, "measured": ["Measured on AgGaO2 (3-layer polytype, R-3m): bulk modulus 169 GPa (powder, synchrotron XRD to 9.7 GPa).", "Measured on AgGaO2 (delafossite, R-3m): bulk modulus 172 GPa (powder, high-pressure X-ray diffraction)."], "structure": {"cell": {"a": 5.532, "b": 7.162, "c": 5.502}, "sites": [["Ag", "4a", 0.0474, 0.1288, 0], ["Ga", "4a", 0.0622, 0.6243, 0.0039], ["O", "4a", 0.0396, 0.5815, 0.3334], ["O", "4a", 0.1177, 0.1672, 0.4269]], "relaxed_in": "r²SCAN", "starting_structure": "a measured one from the Crystallography Open Database"}, "ground_state": {"method": "r²SCAN", "program": "dft", "energy_above_hull_meV_per_atom": 89, "band_gap_eV": 0.72, "magnetic_order": "none"}, "notes_on_the_results": {"notes": ["With 2% less and more volume (steps of 0.02 in ln V), and the shape and atoms relaxed, the pressure changes by +2.21 and −2.19 GPa, which is a bulk modulus of 110 GPa. Each 1% of volume changes a by 0.70%, b by 0.12% and c by 0.18%.", "The r²SCAN gap changes by +4 meV when squeezed and by 0 meV when stretched, so dE/d ln V is −0.11 eV and dE/dP is 1.0 meV per GPa. The two sides differ, so that slope is rough.", "The least direct gap changes by +25 meV when squeezed and by −16 meV when stretched. Those make no single slope. The squeezed side alone gives a dE/d ln V of −1.27 eV and the stretched side −0.80, and neither counts as a result.", "A slope of under 1 eV in the volume is within the method's error, so even its sign is unsure.", "The remaining notes are on the crystal's structure and ground state.", "The crystal lies 89 meV per atom above another structure of this formula, one from the Materials Project in space group P6_3/mmc."]}, "run_times": {"this_property": ["r²SCAN relaxation in a fixed cell, 8 runs (16 atoms, 200 k-points): from 24 s (3 steps) to 95 s (5 steps) on 16 vCPUs, summing to 7.2 min.", "r²SCAN single point with band energies, 3 runs (16 atoms, 96 k-points, bands at 44 k-points): 21 to 23 s each on 4 vCPUs (AMD EPYC), summing to 67 s.", "Together these used 2.0 vCPU-hours."]}}